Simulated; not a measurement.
{"material": "amorphous Ti₅₈Mo₂₄Si₁₂W₆", "nominal_atomic_percent": {"Mo": 24.0, "Si": 12.0, "Ti": 58.0, "W": 6.0}, "how_its_cells_were_made": "The learned potential PET-MAD-S 1.6 cooled 6 melts of about 100 atoms (starting temperature 2100 to 2300 K) at 23 to 26 K/ps, with its pressure corrected to DFT's, to 45% of their starting temperature, and then to 300 K in a few ps. VASP, in r²SCAN at one k-point, without spin, then relaxed each glass's atoms and volume at 0 K. So fast a quench leaves more disorder than a real glass has, and the composition may really crystallise or unmix.", "cell": "Number 4 of 6. One cell's values scatter about the glass's.", "atoms_in_the_cell": {"Mo": 24, "Si": 12, "Ti": 58, "W": 6}, "structure": {"method": "A learned potential's quench, relaxed in r²SCAN by VASP.", "cubic_cell_side_angstrom": 11.749, "positions_angstrom": {"Mo": [[7.39, 11.24, 5.56], [0.5, 4.67, 10.92], [7.82, 4.59, 11.73], [5.29, 8.29, 10.01], [5.16, 10.8, 11.07], [8.47, 8.37, 6.29], [10.37, 1.74, 2.23], [3.33, 10.3, 1.52], [0.6, 2.05, 6.23], [8.38, 9.22, 1.85], [11.47, 9.21, 5.14], [5.41, 3.47, 10.74], [6.38, 4.21, 4.1], [1.69, 4.03, 4.81], [6.39, 1.03, 9.67], [0.06, 6.16, 8.53], [10.88, 0.86, 8.16], [5.06, 6.19, 2.89], [1.29, 10.49, 9.18], [0.79, 0.2, 1.82], [6.11, 1.68, 3.03], [9.65, 2.98, 6.77], [3.2, 0.04, 6.48], [7.32, 10.15, 8.64]], "Si": [[7.03, 7.67, 8.22], [0.63, 11.14, 6.65], [2.93, 9.13, 10.67], [1.04, 1.77, 3.7], [3.11, 2.55, 6.55], [9.16, 9.96, 4.46], [5.84, 3.93, 1.51], [5.67, 11.65, 7.32], [10.59, 7.0, 6.16], [2.36, 2.02, 1.0], [10.03, 3.08, 11.68], [4.26, 7.21, 5.28]], "Ti": [[2.72, 0.06, 11.04], [10.6, 0.4, 4.81], [3.97, 10.31, 8.64], [5.9, 10.99, 1.96], [11.45, 4.68, 6.42], [2.57, 3.12, 10.44], [11.68, 6.03, 3.82], [10.81, 3.31, 4.12], [9.54, 8.1, 8.88], [6.71, 6.5, 5.82], [6.81, 8.77, 4.02], [4.23, 4.69, 5.65], [8.25, 2.23, 4.8], [2.08, 4.48, 7.9], [1.67, 1.3, 8.46], [0.65, 3.7, 1.81], [7.66, 10.45, 11.29], [8.9, 5.65, 7.81], [5.56, 9.12, 6.63], [7.99, 1.19, 7.39], [3.24, 4.68, 0.87], [7.49, 1.71, 0.38], [10.83, 10.15, 2.64], [1.61, 10.98, 4.23], [0.54, 7.84, 10.39], [4.67, 6.53, 7.79], [0.18, 1.2, 11.09], [7.72, 7.58, 10.94], [3.86, 3.29, 3.22], [9.68, 10.55, 7.16], [3.05, 5.99, 10.17], [10.14, 8.07, 0.59], [3.48, 0.68, 2.99], [3.93, 8.97, 3.52], [2.54, 9.24, 6.21], [0.85, 9.87, 0.34], [5.41, 6.14, 0.02], [5.49, 2.02, 5.76], [11.27, 3.28, 9.0], [3.23, 7.68, 0.99], [8.26, 3.29, 9.5], [2.63, 6.0, 3.36], [9.0, 0.72, 9.94], [10.5, 10.24, 10.14], [8.92, 5.13, 4.77], [0.62, 6.46, 1.05], [4.13, 1.35, 8.93], [7.51, 6.27, 2.12], [4.78, 1.55, 0.54], [1.28, 8.49, 2.97], [5.04, 11.15, 4.7], [1.62, 6.74, 5.94], [8.33, 0.16, 2.94], [5.92, 8.48, 1.23], [9.98, 5.7, 10.69], [9.63, 7.65, 3.51], [4.85, 3.81, 8.25], [9.87, 11.57, 0.64]], "W": [[7.11, 3.98, 6.8], [6.64, 5.51, 9.45], [10.13, 5.13, 1.8], [2.52, 7.85, 8.38], [0.08, 8.74, 7.73], [8.3, 3.39, 2.44]]}}, "density": {"method": "The volume that VASP's r²SCAN gave after the learned potential's quench.", "known_error": "Against 31 measured amorphous metals it was 3% high on average, and its root-mean-square error in a change was 9%.", "g_per_cm3": 6.67}, "resistivity": {"method": "Calculated by the Kubo–Greenwood formula, in r²SCAN without spin, by our plane-wave PAW DFT code, at 500 eV on a shifted 3×3×3 mesh. The formula's delta function is broadened to a half-width of 0.1 eV at 1/e of its height. The conductivity is averaged over the axes. The structure is VASP's relaxed one, with no thermal motion, so the temperature enters only by the Fermi function. Spin–orbit coupling, localisation beyond the cell, and a real sample's impurities, voids and surfaces are left out.", "known_error": "It narrowly missed our bar on 93 measured amorphous metals with under 40% of Mn, Fe and Co. It was about 10% low on average, and the root-mean-square error of the logarithm was 26% (32% among films), against 53% for one constant. By a split made afterwards, the 71 that are based on transition metals give 21% against 28%, with 83% of clearly different pairs in the right order, where our bar is 85%. All ten that measure over 300 µΩ cm came out at 0.4 to 0.7 of that. Only one of the 93 held nitrogen, and none was a boride or phosphide of an early transition metal.", "cautions": ["Some of these results are doubtful; see the notes after them."], "at_300_k_microohm_cm": 174.0, "at_other_broadenings_microohm_cm": {"0.05 eV": 184.0, "0.2 eV": 163.0, "0.4 eV": 153.0}, "notes_on_the_results": {"cautions": ["In this cell, the program found no broadening at which the conductivity is level at 300 K.", "Among the checked alloys that were calculated at 100 to 200 µΩ cm, one constant did as well as this method (22%), so a small difference from another such alloy may not be real."]}}, "density_of_states": {"method": "Our sums over the same levels, in r²SCAN without spin, by our plane-wave PAW DFT code, each broadened by exp(−x²/s²) with s = 0.15 eV, and counting both spins.", "known_error": "It wasn't checked against measurements. A measured Sommerfeld coefficient is larger than the bare one, by the electrons' coupling to vibrations and spins.", "at_the_fermi_level_per_ev_and_atom": 0.92}, "run_times": ["r²SCAN ground state and Kubo–Greenwood sums in our DFT code (100 atoms): 302 s on 16 vCPUs (AMD EPYC)."]}